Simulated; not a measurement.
{"material": "amorphous Ta₅₈Mg₂₄Al₁₀Si₈ oxide", "family": "amorphous high-κ oxides", "design": {"base": "Ta", "second": "Al", "second_percent": 10, "third": "Si", "third_percent": 8, "fourth": "Mg", "fourth_percent": 24, "nitrogen": 0}, "nominal_atomic_percent": {"Al": 3.33, "Mg": 8.0, "O": 66.67, "Si": 2.67, "Ta": 19.33}, "method": "One cell of this glass, which learned potentials quenched from the melt and DFT then relaxed. One cell's values scatter about the glass's. Springs kept the hot anions from pairing. So fast a quench leaves more disorder than a real glass has, and the composition may really crystallise or unmix. VASP then calculated the cells in r²SCAN+rVV10 at one k-point, without spin. A cell counts as relaxed if no force is over 0.15 eV/Å. A learned potential proposes how the ions follow a strain or a field, and directions in which it slides are pinned. That can leave one cell's modulus a fifth too high. The moduli are Voigt's averages, an upper bound. Neighbours are counted within 1.32 times the cation's usual distance to its three nearest anions, and their means are over the cations. The mean bond length averages each kind of bond's median. The formation energy is from the elements' crystals and molecules, whose runs had their own cutoff and k-meshes, with no correction. The electrons' responses are plain r²SCAN's. The spectrum is of independent electrons on a finer mesh, with the empty bands raised by HSE06's shift. Tauc's line is fitted where α is 30,000 to 200,000 per cm, and no gap is given where it ends well below the cells' lowest transitions. The index is at 633 nm, from ε∞ in a finite field, with that spectrum's dispersion.", "check_against_measurements": {"summary": "Against measurements on dense films and bulk glasses of oxides and oxynitrides, this method's mean error, and its root-mean-square error in a change, were: density 1% low and 5% (45 cases); Young's modulus 18% low and 21% (29 cases); index 1% high and 3% (34 cases); dielectric constant κ 3% low and 37% (76 cases); Tauc gap 13% low and 23% (31 cases, and 1 with no value). Over amorphous materials of all sorts, they were 1% high and 2% for 50 bond lengths, and 1% high and 13% for 53 coordination numbers. No formation energy or thermal conductivity was compared.", "properties": {"density": {"bar": "met", "least_change_taken_as_resolved": "12%"}, "Young's modulus": {"bar": "missed, with an error in a change of 21% (23% among films), against a bar of 11% and 64% for predicting no change", "least_change_taken_as_resolved": "26%"}, "refractive index": {"bar": "missed, with an error in a change of 4.1% among films, against a bar of 3.5% and 19% for predicting no change", "least_change_taken_as_resolved": "7%"}, "dielectric constant κ": {"bar": "missed, with an error in a change of 37% (45% among films), against a bar of 15% and 90% for predicting no change", "least_change_taken_as_resolved": "57%"}, "Tauc gap": {"bar": "missed, with an error in a change of 23%, against a bar of 9% and 39% for predicting no change", "least_change_taken_as_resolved": "26%"}, "mean bond length": {"bar": "missed, with an error in a change of 2.7% among films, against a bar of 2% and 22% for predicting no change", "least_change_taken_as_resolved": "4%"}, "mean coordination number": {"bar": "missed, with an error in a change of 13% (15% among films), against a bar of 10% and 69% for predicting no change", "least_change_taken_as_resolved": "17%"}}}, "atoms_in_the_cell": {"Al": 3, "Mg": 8, "O": 66, "Si": 3, "Ta": 19}, "density_g_per_cm3": 5.757, "youngs_modulus_gpa": 86.114, "mean_coordination": 5.212, "mean_bond_length_angstrom": 1.945, "formation_energy_ev_per_atom": -3.009, "static_dielectric_constant": 10.858, "refractive_index": 1.861, "tauc_gap_ev": 4.891, "bulk_modulus_gpa": 74.084, "shear_modulus_gpa": 32.962, "electronic_dielectric_constant": 3.35, "hse06_gap_between_levels_at_gamma_ev": 4.68, "failures": [], "structure_from_the_learned_potential": {"cubic_cell_side_angstrom": 11.236, "positions_angstrom": {"Al": [[9.542, 11.046, 2.156], [1.184, 1.326, 1.732], [3.707, 7.66, 5.475]], "Mg": [[1.783, 5.315, 9.41], [1.946, 1.421, 5.412], [8.294, 0.093, 5.251], [8.124, 8.89, 2.472], [9.544, 0.32, 7.804], [0.595, 3.023, 10.783], [3.325, 7.896, 9.099], [7.262, 3.599, 6.247]], "O": [[2.591, 3.544, 10.409], [4.575, 11.125, 6.673], [7.601, 8.532, 9.308], [0.052, 11.217, 2.015], [5.229, 5.843, 3.143], [1.109, 9.739, 11.125], [4.57, 3.32, 1.88], [9.46, 5.218, 1.292], [7.583, 7.007, 0.397], [2.958, 0.972, 1.655], [0.943, 1.178, 11.153], [1.351, 1.702, 3.518], [3.205, 5.773, 1.468], [2.61, 3.915, 4.445], [10.101, 3.11, 4.073], [5.735, 2.497, 3.982], [0.616, 3.212, 1.689], [4.966, 3.314, 10.005], [8.06, 1.085, 8.741], [0.545, 8.085, 5.854], [1.436, 7.177, 8.679], [5.835, 0.51, 2.061], [6.931, 1.448, 5.922], [4.43, 6.026, 5.764], [2.484, 7.211, 4.126], [7.636, 7.474, 3.638], [8.449, 0.771, 1.191], [2.486, 8.544, 1.831], [9.785, 1.153, 6.015], [9.775, 9.328, 1.5], [9.763, 7.432, 7.481], [0.519, 5.0, 10.842], [3.859, 1.04, 4.435], [0.554, 5.328, 3.174], [0.537, 9.08, 3.487], [3.207, 2.388, 6.679], [5.171, 7.958, 1.308], [8.809, 5.434, 9.823], [10.977, 5.127, 8.007], [8.566, 10.553, 3.524], [5.849, 5.221, 0.228], [8.497, 10.034, 6.856], [11.011, 10.989, 8.868], [2.553, 1.213, 9.073], [9.298, 3.683, 6.539], [2.589, 9.852, 8.872], [7.039, 9.862, 0.785], [0.186, 7.303, 1.153], [5.011, 8.411, 9.887], [5.179, 3.648, 6.179], [7.435, 4.026, 1.973], [7.691, 3.292, 10.715], [10.349, 2.865, 9.412], [1.613, 11.181, 6.584], [5.282, 1.872, 8.086], [4.938, 8.04, 4.205], [2.94, 4.393, 8.041], [1.744, 5.733, 6.286], [6.961, 7.434, 6.424], [6.993, 4.893, 4.688], [2.734, 9.338, 5.158], [3.641, 8.224, 7.136], [0.587, 2.924, 5.756], [6.282, 0.908, 10.791], [3.54, 6.051, 10.082], [7.476, 3.702, 8.203]], "Si": [[6.963, 0.288, 0.863], [10.206, 2.657, 5.655], [1.472, 8.453, 4.588]], "Ta": [[8.175, 8.362, 7.559], [6.038, 4.132, 3.084], [3.037, 10.145, 7.007], [0.024, 5.468, 1.332], [7.82, 5.039, 0.229], [0.443, 6.733, 7.223], [3.58, 2.699, 8.753], [4.391, 1.522, 2.643], [5.084, 1.675, 5.945], [6.799, 2.186, 9.392], [9.406, 4.138, 8.565], [3.316, 4.489, 6.103], [6.368, 6.766, 4.675], [1.289, 11.089, 9.804], [3.769, 7.348, 2.381], [6.405, 8.349, 11.01], [4.056, 4.724, 11.227], [0.755, 3.504, 3.735], [0.459, 9.16, 1.56]]}}, "structure_relaxed_by_dft": {"cubic_cell_side_angstrom": 11.187, "positions_angstrom": {"Al": [[9.448, 10.897, 2.135], [1.134, 1.317, 1.755], [3.678, 7.607, 5.494]], "Mg": [[1.721, 5.301, 9.313], [1.962, 1.419, 5.378], [8.255, 11.154, 5.204], [8.131, 8.587, 2.278], [9.464, 0.264, 7.766], [0.659, 3.031, 10.751], [3.2, 7.928, 9.076], [7.272, 3.562, 6.199]], "O": [[2.689, 3.578, 10.395], [4.573, 11.09, 6.64], [7.423, 8.22, 9.319], [0.012, 11.142, 2.004], [5.165, 5.736, 3.185], [1.193, 9.697, 11.08], [4.59, 3.315, 1.817], [9.48, 5.144, 1.304], [7.779, 7.141, 0.769], [2.897, 0.968, 1.662], [0.918, 1.185, 11.13], [1.256, 1.652, 3.533], [3.258, 5.768, 1.431], [2.578, 3.83, 4.415], [10.004, 3.099, 4.152], [5.816, 2.381, 3.865], [0.629, 3.213, 1.713], [5.052, 3.446, 9.963], [8.107, 1.282, 8.642], [0.526, 8.043, 5.854], [1.357, 7.175, 8.624], [5.741, 0.38, 1.975], [6.942, 1.412, 5.879], [4.389, 5.976, 5.768], [2.453, 7.148, 4.149], [7.616, 7.407, 3.693], [8.363, 0.687, 1.184], [2.511, 8.531, 1.884], [9.756, 1.039, 5.967], [9.758, 9.243, 1.408], [9.655, 7.359, 7.419], [0.586, 4.985, 10.817], [3.833, 1.083, 4.39], [0.546, 5.301, 3.228], [0.507, 9.03, 3.481], [3.215, 2.391, 6.679], [5.21, 7.925, 1.468], [8.86, 5.665, 9.751], [10.892, 5.083, 8.057], [8.49, 10.333, 3.475], [5.907, 5.745, 11.012], [8.34, 9.947, 6.922], [10.919, 10.907, 8.859], [2.547, 1.242, 9.065], [9.271, 3.553, 6.654], [2.552, 9.842, 8.825], [6.934, 9.765, 0.548], [0.242, 7.259, 1.183], [4.805, 8.47, 9.99], [5.168, 3.612, 6.03], [7.242, 4.132, 1.691], [7.94, 3.481, 10.459], [10.4, 2.868, 9.416], [1.593, 11.15, 6.555], [5.301, 1.921, 8.052], [4.906, 7.968, 4.222], [2.968, 4.39, 8.023], [1.68, 5.635, 6.264], [6.856, 7.308, 6.441], [7.053, 4.811, 4.616], [2.718, 9.291, 5.136], [3.621, 8.196, 7.14], [0.59, 2.871, 5.791], [6.284, 1.046, 10.736], [3.437, 6.109, 9.971], [7.34, 3.856, 8.117]], "Si": [[6.888, 0.214, 0.786], [10.164, 2.57, 5.713], [1.439, 8.408, 4.586]], "Ta": [[8.049, 8.236, 7.573], [6.055, 4.074, 3.043], [3.023, 10.116, 6.969], [0.096, 5.423, 1.362], [7.902, 5.306, 0.179], [0.355, 6.661, 7.197], [3.611, 2.706, 8.739], [4.386, 1.507, 2.567], [5.099, 1.658, 5.869], [6.814, 2.317, 9.353], [9.288, 4.082, 8.671], [3.266, 4.448, 6.07], [6.339, 6.668, 4.68], [1.264, 11.064, 9.767], [3.757, 7.313, 2.462], [6.248, 8.13, 10.988], [4.122, 4.856, 11.086], [0.702, 3.47, 3.771], [0.483, 9.134, 1.551]]}}, "run_times": ["melt and quench on the learned potential PET-MAD-S 1.6 (with VASP's single points, to correct its pressure), 6 runs (99 to 102 atoms): 6,257 to 7,816 s each on 4 vCPUs (AMD EPYC).", "r²SCAN+rVV10 relaxation in VASP, 6 runs (99 to 102 atoms): 350 to 1,030 s each on 16 vCPUs (AMD EPYC, Intel Xeon).", "r²SCAN response to a field in VASP, 4 runs (99 to 102 atoms): 1,308 to 3,914 s each on 16 vCPUs (AMD EPYC, Intel Xeon).", "r²SCAN+rVV10 force constants in VASP, 4 runs (99 to 102 atoms): 405 to 720 s each on 16 vCPUs (AMD EPYC, Intel Xeon).", "r²SCAN+rVV10 elastic constants in VASP, 5 runs (99 to 102 atoms): 676 to 1,273 s each on 16 vCPUs (AMD EPYC, Intel Xeon).", "HSE06 levels in VASP, 4 runs (99 to 102 atoms): 160 to 325 s each on 16 vCPUs (AMD EPYC, Intel Xeon).", "r²SCAN optical spectrum in VASP, 4 runs (99 to 102 atoms): 603 to 705 s each on 16 vCPUs (AMD EPYC).", "r²SCAN+rVV10 elastic constants in VASP, with no result: 643 s on 16 vCPUs (Intel Xeon)."]}